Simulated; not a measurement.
{"series": "Capture at the (-1/-2) level of defects on a site of O in Hf₀.₅Zr₀.₅O₂ in hafnia's polar orthorhombic form, with Hf and Zr in alternate (001) planes", "what_changes": "the atom that is put in", "about": "These values are gathered from the members' own records, and the series may have further members that aren't given here. A pair of members is compared in the methods that have both. The methods disagree on it if two put it in opposite orders, each by more than any stated margin, and it's otherwise too close to tell if one is within that margin. Signs are counted likewise. A percentage is null where the mean size is within the margin. Agreement between methods doesn't show that they're right.", "quantities": [{"quantity": "the level above the valence band, in eV", "methods_and_checks": ["DFT, in supercells of 120 to 224 sites, with the screened hybrid HSE06, r²SCAN with 1/ε∞ of exact exchange (DD-r²SCAN), the middle-range hybrid HISS and plain r²SCAN. Each has its own band edges and its own curves, along the line between the two charges' minima. A small v is a vacancy. HSE06's levels passed their lab check, missing 55 measured ones, mostly in Si, Ge and GaN, by 0.13 eV on average (10% of the gap), while HISS's and r²SCAN's failed it. HSE06's differences within a host missed by 0.14 eV, nearly their own mean size, its only three in oxides were about 0.4 eV too shallow, and no gate oxide or silicon nitride was checked."], "members": [{"member": "v_O", "note": "It lies on site 3 of O's 4 kinds (2 Hf and 2 Zr at a mean 2.19 Å in the crystal). It's outside the gap in r²SCAN.", "HSE06": 5.29, "DD-r²SCAN": 5.73, "HISS": 6.03, "r²SCAN": 4.48}, {"member": "C_O", "note": "-1 is never the stable charge.", "HSE06": 2.92, "DD-r²SCAN": 3.38, "HISS": 3.63, "r²SCAN": 2.22}], "agreement": {"margin": 0.03, "all methods": {"on_each_member's_sign": {"agree": 2, "disagree": 0}, "on_each_pair's_order": {"agree": 1, "disagree": 0}}, "DD-r²SCAN against HSE06": {"on_each_member's_sign": {"agree": 2, "disagree": 0}, "on_each_pair's_order": {"agree": 1, "disagree": 0}, "mean_difference": 0.45, "mean_absolute_difference_as_percent_of_the_mean_size": 11.0, "mean_absolute_difference_in_changes_between_members_as_percent_of_their_mean_size": 0.8}, "HISS against HSE06": {"on_each_member's_sign": {"agree": 2, "disagree": 0}, "on_each_pair's_order": {"agree": 1, "disagree": 0}, "mean_difference": 0.725, "mean_absolute_difference_as_percent_of_the_mean_size": 17.7, "mean_absolute_difference_in_changes_between_members_as_percent_of_their_mean_size": 1.3}, "r²SCAN against HSE06": {"on_each_member's_sign": {"agree": 2, "disagree": 0}, "on_each_pair's_order": {"agree": 1, "disagree": 0}, "mean_difference": -0.755, "mean_absolute_difference_as_percent_of_the_mean_size": 18.4, "mean_absolute_difference_in_changes_between_members_as_percent_of_their_mean_size": 4.6}}}, {"quantity": "the mean of the two charges' relaxation energies, in eV", "methods_and_checks": ["DFT, in supercells of 120 to 224 sites, with the screened hybrid HSE06, r²SCAN with 1/ε∞ of exact exchange (DD-r²SCAN), the middle-range hybrid HISS and plain r²SCAN. Each has its own band edges and its own curves, along the line between the two charges' minima. A small v is a vacancy. These missed their lab check: 20 in HSE06, mostly in GaN, were too large by 0.17 eV on average (53% of their mean), as an offset and not a factor, though changes within a host were good to 28%."], "members": [{"member": "v_O", "note": "It lies on site 3 of O's 4 kinds (2 Hf and 2 Zr at a mean 2.19 Å in the crystal). r²SCAN's rests on an extended curve.", "DD-r²SCAN": 0.75, "HISS": 0.79, "r²SCAN": 0.61}, {"member": "C_O", "note": "-1 is never the stable charge.", "HSE06": 1.03, "DD-r²SCAN": 1.05, "HISS": 1.1, "r²SCAN": 0.96}]}, {"quantity": "the classical barrier to capturing an electron, in eV, where the level is in the gap and the curves give one under 2.5", "methods_and_checks": ["DFT, in supercells of 120 to 224 sites, with the screened hybrid HSE06, r²SCAN with 1/ε∞ of exact exchange (DD-r²SCAN), the middle-range hybrid HISS and plain r²SCAN. Each has its own band edges and its own curves, along the line between the two charges' minima. A small v is a vacancy. These missed their lab check: half of 16 in HSE06 were 0.12 to 2.3 eV where the measured activation energy is under 0.09, so a high one doesn't show that the real capture is slow."], "members": [{"member": "v_O", "note": "It lies on site 3 of O's 4 kinds (2 Hf and 2 Zr at a mean 2.19 Å in the crystal).", "HSE06": 0.05, "DD-r²SCAN": 0.0, "HISS": 0.03}, {"member": "C_O", "note": "-1 is never the stable charge."}]}]}